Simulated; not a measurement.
{"formula": "SrLaAuSe3", "space_group": "Cmcm", "property": "relaxed structure and formation energy", "method": {"name": "r²SCAN+rVV10", "program": "dft", "known_error": "On compounds with a large volume per atom in our tests, it missed measured formation enthalpies by 0.06 eV per atom and volumes by 1.7% on average. Its competing phases and elements may have used one too. Put on one zero, their energies agreed within 0.13 meV per atom in nine of ten, but about one magnetic run in fifty ended in another state."}, "notes": ["A learned potential took the relaxation's first steps, and DFT finished it. No distortion of lower symmetry was looked for, except any that an order of spins or orbitals brings, so the crystal may be unstable against one.", "The values with spin–orbit coupling rest on a further run, with no atom moved. All the others leave it out.", "The hull is built from a list of measured and predicted phases of these elements, in the same method. Most of those were relaxed by a learned potential and then loosely by DFT, which in a few left the potential's cell as it was.", "In our tests the cohesive energies of 22 transition metals missed by 0.4 eV per atom on average, and a compound carries its elements' errors in proportion.", "A label such as Se1 counts that element's sites, in the structure's order.", "The formation energy is relative to fcc Sr (ferromagnetic in r²SCAN+rVV10, unlike the real metal; the moments lower that metal by about 8 meV per Sr atom), double hcp La, fcc Au and trigonal Se.", "Our list of phases has no other structure of this formula, so none was compared.", "The gap in r²SCAN+rVV10 is typically 20 to 30% too narrow, by our tests."], "values": {"formation_energy_eV_per_atom": -1.748, "energy_above_hull_meV_per_atom": 69, "cohesive_energy_eV_per_atom": 4.76, "band_gap_eV": 1.6, "gap_is_direct": true, "least_direct_gap_eV": 1.6, "density_g_per_cm3": 6.82, "volume_Å3_per_atom": 26.81, "magnetic_order": "none", "formation_energy_with_spin_orbit_eV_per_atom": -1.746, "band_gap_with_spin_orbit_eV": 1.53, "least_direct_gap_with_spin_orbit_eV": 1.53, "dimensions_of_bonding": 3, "is_polar": false, "nearest_neighbours_Å": {"Au–Se": 2.6, "La–Se": 3.02, "Sr–Se": 3.11}, "neighbours": {"Sr": "8 Se (2 at 3.11, 4 at 3.22 and 2 at 3.78 Å) and 2 Au at 3.64 Å", "La": "6 Se (2 at 3.02 and 4 at 3.03 Å) and 4 Au at 3.50 Å [LaSe₆ octahedron, angles 87 to 93°]", "Au": "4 Se (2 at 2.60 and 2 at 2.69 Å) and 4 La at 3.50 Å [AuSe₄ tetrahedron, angles 103 to 113°]", "Se1": "2 Au at 2.69 Å (104° apart), 2 La at 3.02 Å and 2 Sr at 3.11 Å", "Se2": "1 Au at 2.60 Å, 2 La at 3.03 Å and 3 Sr (2 at 3.22 and 1 at 3.78 Å)"}, "lowest_mixture_of_other_formulas": [{"formula": "LaSe2", "space_group": "P2_1/c", "share_of_atoms": 0.5, "formation_energy_eV_per_atom": -2.043, "structure_is_from": "the Materials Project"}, {"formula": "SrSe", "space_group": "Fm-3m", "share_of_atoms": 0.333, "formation_energy_eV_per_atom": -2.388, "structure_is_from": "the Materials Project"}, {"formula": "Au", "share_of_atoms": 0.167}], "energy_above_that_mixture_meV_per_atom": 69}, "structure": {"cell": {"a": 4.232, "b": 13.794, "c": 11.022}, "sites": [["Sr", "4c", 0, 0.2445, 0.25], ["La", "4a", 0, 0, 0], ["Au", "4c", 0, 0.5301, 0.25], ["Se", "4c", 0, 0.9097, 0.25], ["Se", "8f", 0, 0.3521, 0.5657]], "relaxed_in": "r²SCAN+rVV10", "before_relaxation": {"source": "a calculated one from the Alexandria database", "space_group": "Cmcm", "cell": {"a": 4.27, "b": 13.96, "c": 11.138}, "sites": [["Sr", "4c", 0, 0.2431, 0.25], ["La", "4a", 0, 0, 0], ["Au", "4c", 0, 0.5289, 0.25], ["Se", "4c", 0, 0.9091, 0.25], ["Se", "8f", 0, 0.3537, 0.5656]]}}, "notes_on_the_results": {"notes": ["Through its 8 Se, Sr shares faces with 2 Sr, edges with 4 Sr, 6 La and 3 Au, and corners with 4 La and 4 Au. Through its 6 Se, La shares edges with 6 Sr, 2 La and 4 Au, and corners with 4 Sr and 2 La (La–Se–La 131°). Through its 4 Se, Au shares edges with 3 Sr and 4 La, and corners with 4 Sr and 2 Au (Au–Se–Au 104°).", "No moments survive from a start with parallel spins.", "The band gap is direct, at Γ."]}, "run_times": {"relaxation_and_ground_state": ["The learned potential PET-MAD, first guess at the structure, which DFT may not use (12 atoms): 18 s on 4 vCPUs (AMD EPYC).", "r²SCAN+rVV10 single point, 3 runs (12 atoms): from 15 s (24 k-points) to 28 s (144 k-points) on 4 vCPUs (AMD EPYC), summing to 65 s.", "r²SCAN+rVV10 relaxation (12 atoms, 40 k-points, 5 steps): 12 s on 16 vCPUs (AMD EPYC).", "r²SCAN+rVV10 single point with band energies (12 atoms, 40 k-points, bands at 52 k-points): 11 s on 16 vCPUs (AMD EPYC).", "r²SCAN+rVV10 single point with band energies (12 atoms, 40 k-points, bands at 4 k-points): 14 s on 4 vCPUs (AMD EPYC).", "r²SCAN+rVV10+SOC single point with band energies (12 atoms, 24 k-points, bands at 8 k-points): 17 s on 16 vCPUs (AMD EPYC).", "Together these used 17 vCPU-minutes."]}}